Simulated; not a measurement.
{"formula": "In7AlSb8", "space_group": "F-43m", "property": "electric field gradients and quadrupole couplings", "method": {"name": "r²SCAN+rVV10", "program": "dft", "known_error": "In our tests on 74 crystals, 83 quadrupole couplings of various elements lay typically 10% from the measured ones, and within 25% four times in five, though small ones can be far off."}, "notes": ["The gradients are for atoms at rest. Vzz is the tensor's principal value of largest size. A coupling is the size of eQVzz/h, for the isotope's tabulated quadrupole moment Q (Stone, IAEA, INDC(NDS)-0833, 2021). A site's number counts its element's sites in the structure's order.", "Spin–orbit coupling is left out, which can move the gradients at and beside In and Sb. In our tests it moved some heavy elements' by next to nothing, and Bi's in Bi₂Se₃ by over half.", "The remaining notes are on the crystal's structure and ground state.", "The ground state's two gaps alone don't show whether spin–orbit coupling has inverted the bands.", "With spin–orbit coupling a gap in r²SCAN+rVV10 is usually too narrow, unless the bands are inverted, so it needn't be nearer the real one than the gap without."], "caution": "Some of these results are doubtful; see the notes after them.", "values": {"sites": {"In1": {"Vzz_1e21_V_per_m2": 0.0}, "In2": {"Vzz_1e21_V_per_m2": 0.99, "asymmetry": 0.9, "isotope": "115In", "quadrupole_coupling_size_MHz": 18.6, "highest_NQR_line_MHz": 2.88}, "Al": {"Vzz_1e21_V_per_m2": 0.0}, "Sb1": {"Vzz_1e21_V_per_m2": -2.04, "asymmetry": 0.0, "Vzz_axis": "along ⟨111⟩ (towards a neighbouring Al)", "isotope": "121Sb", "quadrupole_coupling_size_MHz": 26.7, "highest_NQR_line_MHz": 8.02}, "Sb2": {"Vzz_1e21_V_per_m2": -0.35, "asymmetry": 0.0, "Vzz_axis": "along ⟨111⟩ (towards a neighbouring In)", "isotope": "121Sb", "quadrupole_coupling_size_MHz": 4.55, "highest_NQR_line_MHz": 1.36}}}, "structure": {"cell": {"a": 12.947}, "sites": [["In", "4a", 0, 0, 0], ["In", "24g", 0.0008, 0.25, 0.25], ["Al", "4b", 0.5, 0.5, 0.5], ["Sb", "16e", 0.3792, 0.3792, 0.3792], ["Sb", "16e", 0.875, 0.875, 0.875]], "relaxed_in": "r²SCAN+rVV10", "starting_structure": "an ordered model of a disordered alloy, made by putting other elements into a structure from the Materials Project or the Crystallography Open Database and relaxing it with the learned potential PET-OMat"}, "ground_state": {"method": "r²SCAN+rVV10", "program": "dft", "energy_above_hull_meV_per_atom": 5, "magnetic_order": "none"}, "notes_on_the_results": {"notes": ["By Löwdin's projections, Sb1's p orbital along the axis of Vzz holds 1.18 electrons, and the two across it 1.18 each on average; Sb2's p orbital along the axis of Vzz holds 1.18 electrons, and the two across it 1.17 each on average. These counts move charge from anions to cations, so they compare only between sites with like neighbours, and to about 0.03 electron. In our tests an imbalance of under 0.2 electron followed the gradient poorly.", "Where the asymmetry is near 1, Vzz's sign and axis say little.", "The remaining notes are on the crystal's structure and ground state.", "In r²SCAN+rVV10, a gap as narrow as this crystal's is often half the real one, or less."]}, "run_times": {"this_property": ["r²SCAN+rVV10 single point with electric field gradients (16 atoms, 4×4×4 k-mesh): 14 s on 4 vCPUs (AMD EPYC).", "r²SCAN+rVV10 single point (16 atoms, 4×4×4 k-mesh): 20 s on 4 vCPUs (AMD EPYC).", "Together these used 2.3 vCPU-minutes."]}}